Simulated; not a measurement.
{"formula": "MgCu5Zn7", "space_group": "Imm2", "property": "plasma frequency and Fermi velocity", "method": {"name": "r²SCAN", "program": "The DFT code and BoltzTraP2 26.3.1", "known_error": "In our tests on 28 metals, its plasma frequencies missed the measured ones by 13% in the median and were mostly too high, most of all in the magnets Fe and FeSn, at 1.7 and 2.6 times the measured."}, "notes": ["BoltzTraP2 interpolated the bands from 1408 irreducible k-points. The sums over the Fermi surface are at 300 K, without spin–orbit coupling. The plasma frequency is Drude's, unscreened. All electrons are taken to have one mean free path λ, which isn't calculated. Correlations that make electrons heavier are left out."], "structure": {"cell": {"a": 4.921, "b": 8.515, "c": 8.464}, "sites": [["Mg", "2a", 0, 0, 0], ["Cu", "2b", 0, 0.5, 0.2862], ["Cu", "8e", 0.2488, 0.25, 0.7598], ["Zn", "2a", 0, 0, 0.351], ["Zn", "2a", 0, 0, 0.6652], ["Zn", "2b", 0, 0.5, 0.7288], ["Zn", "4d", 0, 0.2944, 0.5066], ["Zn", "4d", 0, 0.3455, 0.0139]], "relaxed_in": "r²SCAN", "starting_structure": "a calculated one from the Alexandria database"}, "values": {"plasma_frequency_eV": 5.62, "rms_fermi_velocity_1e5_m_per_s": 8.71, "resistivity_times_mean_free_path_1e-16_ohm_m2": 14.7, "lowest_plasma_frequency_eV": 5.29, "highest_plasma_frequency_eV": 5.94, "resistivity_times_mean_free_path_along_best_axis_1e-16_ohm_m2": 13.4, "resistivity_times_mean_free_path_along_worst_axis_1e-16_ohm_m2": 16.1}, "ground_state": {"method": "r²SCAN", "program": "dft", "energy_above_hull_meV_per_atom": 26, "magnetic_order": "none"}, "notes_on_the_results": {"notes": ["The plasma frequency is 5.94 eV along c, 5.62 along b and 5.29 along a, with a root mean square of 5.62. On their own k-mesh, these sums have 0.22 states per eV and atom at the Fermi level.", "The resistivity times λ is 13.4 × 10⁻¹⁶ Ω m² along c, 14.7 along b and 16.1 along a, with a harmonic mean of 14.7."]}, "run_times": {"this_property": ["r²SCAN single point with band energies, 8 runs (13 atoms, 256 k-points): from 13 s (bands at 89 k-points) to 63 s (bands at 704 k-points) on 16 vCPUs (AMD EPYC), summing to 5.9 min.", "BoltzTraP2, band interpolation and Boltzmann transport, 4 runs (13 atoms): from 10 s (5 bands, 89 irreducible k-points) to 22 s (6 bands, 1,408 irreducible k-points) on 4 vCPUs (AMD EPYC), summing to 62 s.", "Together these used 99 vCPU-minutes."]}}